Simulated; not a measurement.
{"formula": "CsAs2Se3", "space_group": "Pnma", "property": "point defect", "of": {"defect": "interstitial H"}, "method": {"name": "r²SCAN+rVV10 supercell at one k-point, searched from several starting structures in PBEsol, corrected for its size, and set against HSE06's band edges", "program": "VASP 6.6.1, with our DFT code for the band edges and the permittivity, and pydefect 0.10.1 for the correction", "known_error": "Hydrogen's levels were 0.07 eV from measured ones on average in eight semiconductors; formation energies were 0.5 eV off for Schottky and Frenkel pairs, nearly all in halides, and a like calculation of neutral oxygen vacancies was 0.8 eV off."}, "notes": ["Charges from +1 to −1 were calculated, in a supercell of 96 atoms whose images lie 14.9 Å apart. There, at one mean-value k-point, away from Γ, VASP relaxed 13 defect structures with PBEsol, and then, with r²SCAN+rVV10, the best at each charge that the defect held. A relaxation stops, often at its first step in the second functional, once it is predicted to gain under 4 meV more in the first or 8 meV in the second, and that gain is counted. One that runs out of steps may have up to 50 meV left. The size correction (after Kumagai and Oba) uses a static permittivity of 10.2 to 16.5 by axis.", "H₂ is taken as no richer than at 1000 K and 1 bar, and all else is at 0 K.", "Only its likeliest places were calculated, so a lower one may have been missed. Only the nearest neighbours are listed, so longer bonds may be left out.", "The remaining notes are on the crystal's structure and ground state.", "The gap in r²SCAN+rVV10 is typically 20 to 30% too narrow, by our tests."], "caution": "Some of these results are doubtful; see the notes after them.", "structure": {"cell": {"a": 14.734, "b": 7.474, "c": 13.357}, "sites": [["Cs", "4c", 0.0808, 0.25, 0.0964], ["Cs", "4c", 0.4061, 0.25, 0.0886], ["As", "4c", 0.2896, 0.25, 0.434], ["As", "4c", 0.4852, 0.25, 0.7785], ["As", "8d", 0.2439, 0.5812, 0.2275], ["Se", "4c", 0.0945, 0.25, 0.5936], ["Se", "4c", 0.3918, 0.25, 0.57], ["Se", "8d", 0.1151, 0.5117, 0.3372], ["Se", "8d", 0.1396, 0.0085, 0.8545]], "relaxed_in": "r²SCAN+rVV10", "starting_structure": "a calculated one from the Materials Project"}, "values": {"host_band_gap_eV": 2.08, "stable_charges": [1, -1], "transition_levels": [{"charges": "+1/-1", "above_valence_band_eV": 0.92, "below_conduction_band_eV": 1.15}], "formation_energy_with_fermi_level_at_valence_band_top_eV": {"+1": 0.44, "-1": 2.28}, "formation_energy_with_fermi_level_in_mid_gap_eV": 1.24, "growth_for_these_energies": {"favours_the_defect": "most", "chemical_potentials_from_elements_at_0_K_eV": {"H": -0.71}, "in_equilibrium_with": ["H₂ gas at 1000 K and 1 bar"]}}, "ground_state": {"method": "r²SCAN+rVV10", "program": "our DFT code", "energy_above_hull_meV_per_atom": 0, "magnetic_order": "none"}, "notes_on_the_results": {"notes": ["Aligned by the mean electrostatic potential, HSE06's valence-band top lies 0.19 eV below r²SCAN+rVV10's, and its conduction-band bottom 0.23 eV above r²SCAN+rVV10's, whose gap is 1.67 eV with the supercell's settings. Unless it is said below, a deep level stays put while those edges move, so its depth changes by that edge's shift.", "The level (+1/−1) takes more than one electron at once (negative U), and there the charge 0 lies 0.34 eV higher with its hole self-trapped (and its self-interaction taken out).", "At a charge of +1, it has 1 Se at 1.49 Å. At a charge of −1, it has 1 As at 1.53 Å, and one As atom has moved 0.8 Å towards it.", "The following capture's numbers are only for information, and aren't settled, since one of its two states is never stable. At a charge of 0 the defect can capture an electron from the conduction-band bottom, which frees 1.49 eV. The atoms then move, by 5.4 amu^½ Å in mass-weighted distance, and give 0.39 eV to phonons, so the emission peaks at 1.10 eV. Of that relaxation, 0.09 eV is the correction for the cell's size, mostly for the ions' polarisation beyond it. The motion and its forces are only those within the cell. By the forces that set off that motion, the phonons' mean energy is 21 meV, and so the Huang–Rhys factor is 19. That makes the band 0.21 eV wide at half its height in the cold, and 0.34 eV at 300 K. The two states' parabolas cross 0.77 eV up, which is the classical barrier to capture without light. Any error in HSE06's gap passes into these energies. This capture is at the level (0/−1), 0.59 eV above the valence-band top and 1.49 eV below the conduction-band bottom. That isn't among the levels above, since the state at a charge of 0 misses being stable by 0.34 eV where it comes nearest. In that state the hole traps itself. It is shared by two Se, which close from 5.52 to 5.16 Å and hold 31% and 20% of its orbital.", "With the Fermi level at the valence-band top, the formation energy is 1.70 eV at a charge of 0. By these runs that charge is never stable."]}, "run_times": {"this_property": ["Our DFT code, r²SCAN single point, 2 runs (48 atoms): 22 s (12 k-points) and 33 s (45 k-points) on 16 vCPUs (AMD EPYC).", "Our DFT code, r²SCAN single point with band energies, 3 runs (48 atoms): from 36 s (16 k-points, bands at 4 k-points) to 1.9 min (12 k-points, bands at 57 k-points) on 16 vCPUs (AMD EPYC), summing to 4.0 min.", "Our DFT code, HSE06 single point with band energies (48 atoms, 4 k-points, bands at 3 k-points): 1.9 h on 32 vCPUs (AMD EPYC).", "Our DFT code, r²SCAN DFPT Γ-point phonons, permittivity and Born charges with their ground state (48 atoms, 12 k-points, further k-points of its own for the field's response): 8.6 min on 16 vCPUs (AMD EPYC).", "pydefect, finite-size charge corrections, 38 runs: 2 to 4 s each on 4 vCPUs, summing to 92 s.", "Its runs, timed or not, include those on the perfect crystal, and any on an element, but not those behind its hull of competing phases."]}}